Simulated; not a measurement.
{"formula": "ZnSiAs2", "space_group": "R3m", "property": "plasma frequency and Fermi velocity", "method": {"name": "r²SCAN", "program": "The DFT code and BoltzTraP2 26.3.1", "known_error": "In our tests on 28 metals, its plasma frequencies missed the measured ones by 13% in the median and were mostly too high, most of all in the magnets Fe and FeSn, at 1.7 and 2.6 times the measured."}, "notes": ["BoltzTraP2 interpolated the bands from 1794 irreducible k-points. The sums over the Fermi surface are at 300 K, without spin–orbit coupling. The plasma frequency is Drude's, unscreened. All electrons are taken to have one mean free path λ, which isn't calculated. Correlations that make electrons heavier are left out."], "caution": "Some of these results are doubtful; see the notes after them.", "structure": {"cell": {"a": 3.956, "c": 19.28}, "sites": [["Zn", "3a", 0, 0, 0], ["Si", "3a", 0, 0, 0.4842], ["As", "3a", 0, 0, 0.3658], ["As", "3a", 0, 0, 0.8685]], "relaxed_in": "r²SCAN", "starting_structure": "a calculated one from the Materials Project"}, "values": {"plasma_frequency_eV": 1.13, "rms_fermi_velocity_1e5_m_per_s": 3.31, "resistivity_times_mean_free_path_1e-16_ohm_m2": 136, "lowest_plasma_frequency_eV": 0.81, "highest_plasma_frequency_eV": 1.26, "resistivity_times_mean_free_path_along_best_axis_1e-16_ohm_m2": 114, "resistivity_times_mean_free_path_along_worst_axis_1e-16_ohm_m2": 226}, "ground_state": {"method": "r²SCAN", "program": "dft", "energy_above_hull_meV_per_atom": 110, "magnetic_order": "none"}, "notes_on_the_results": {"notes": ["The plasma frequency is 1.26 eV in the ab plane and 0.81 along c, with a root mean square of 1.13. On their own k-mesh, these sums have 0.097 states per eV and atom at the Fermi level.", "The resistivity times λ is 114 × 10⁻¹⁶ Ω m² in the ab plane and 226 along c, with a harmonic mean of 136.", "In this method it has few carriers, whose number rests on a slight overlap of the bands, so these figures are only rough.", "The remaining notes are on the crystal's structure and ground state.", "The crystal lies 110 meV per atom above another structure of this formula, one from the Materials Project in space group I-42d."]}, "run_times": {"this_property": ["r²SCAN single point with band energies, 5 runs (4 atoms, 500 k-points): from 12 s (bands at 320 k-points) to 17 s (bands at 266 k-points) on 4 vCPUs (AMD EPYC), summing to 72 s.", "r²SCAN single point with band energies, 2 runs (4 atoms, 500 k-points): 10 s (bands at 663 k-points) and 16 s (bands at 1,794 k-points) on 16 vCPUs (AMD EPYC).", "BoltzTraP2, band interpolation and Boltzmann transport, 4 runs (4 atoms, 3 bands): from 4 s (98 irreducible k-points) to 16 s (1,794 irreducible k-points) on 4 vCPUs (Intel Xeon), summing to 29 s.", "Together these used 14 vCPU-minutes."]}}